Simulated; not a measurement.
{"formula": "Ca2BrClF2", "space_group": "P4mm", "property": "refractive index and optical absorption", "method": {"name": "r²SCAN+rVV10 by independent particles, moved to HSE06's gap, without excitons, local fields, phonons or spin–orbit coupling", "program": "dft", "known_error": "In our tests on 54 crystals with direct gaps over 1.2 eV, it missed the refractive index measured below the gap by 3% on average, while Abbe numbers were about a quarter too high, and absorption near the edge was often only half the measured."}, "notes": ["The onsets rest on HSE06's gap, which is too narrow in such halides, and leave out excitons, which lower a real edge and so take back part of that error. In our tests on five, that gap lay from 1.5 eV under the measured edge of absorption to 0.3 above it.", "The remaining notes are on the crystal's structure and ground state.", "The gap of a halide in r²SCAN+rVV10 is typically 25 to 35% too narrow, by our tests."], "caution": "Some of these results are doubtful; see the notes after them.", "structure": {"cell": {"a": 3.849, "c": 7.374}, "sites": [["Ca", "1a", 0, 0, 0], ["Ca", "1b", 0.5, 0.5, 0.3581], ["Br", "1a", 0, 0, 0.5437], ["Cl", "1b", 0.5, 0.5, 0.8558], ["F", "2c", 0.5, 0, 0.1845]], "relaxed_in": "r²SCAN+rVV10", "starting_structure": "a calculated one, made by putting other elements into a structure from the Materials Project or the Crystallography Open Database and relaxing it with the learned potential PET-OMat"}, "values": {"refractive_index_at_long_wavelengths": 1.74, "electronic_permittivity": 3.04, "refractive_index_at_589_nm": 1.77, "refractive_index_at_589_nm_by_polarisation": {"across c": 1.78, "along c": 1.74}, "birefringence_at_long_wavelengths": 0.039, "birefringence_at_589_nm": 0.041, "abbe_number": 49, "onset_of_direct_absorption_at_1_per_μm_eV": 6.95, "onset_above_band_gap_eV": 0.17, "onset_of_direct_absorption_at_10_per_μm_eV": 7.63, "direct_absorption_at_589_nm_per_μm": 0, "efficiency_of_an_ideal_solar_cell_0.5_μm_thick_by_direct_absorption_percent": 0.0}, "ground_state": {"method": "r²SCAN+rVV10", "program": "dft", "energy_above_hull_meV_per_atom": 6, "magnetic_order": "none"}, "notes_on_the_results": {"notes": ["Every transition is moved up by 0.90 eV, which makes the least direct gap 6.79 eV, as in HSE06. That is also its band gap.", "The transition across r²SCAN+rVV10's least direct gap, at Γ, is weak: its Kane energy 2|p|²/m is 0.53 eV, as a mean over polarisations (0.80 across c and 0.00 along c). That is summed over the 2 transitions within about 0.03 eV of the lowest. The first transition at that point whose mean Kane energy is 1 eV or more lies 0.69 eV higher.", "Some polarisation reaches 1 per μm at 6.89 eV, and at 7.39 eV all of them do, a spread of 0.50 eV. By axis, it is first reached at 6.89 eV across c and 7.39 eV along c.", "Up to 14 eV, the mean ε₂, smoothed by 0.1 eV, has peaks of 6.7 at 8.5 eV, 3.4 at 11.5 eV and 3.4 at 12.4 eV.", "Spin–orbit coupling, which is left out, narrows the least direct gap by 0.17 eV, and may move the onsets by as much.", "The remaining notes are on the crystal's structure and ground state.", "The crystal's strongest bonds, judged by their lengths, formed layers before its relaxation, and now form a three-dimensional network."]}, "run_times": {"this_property": ["HSE06 single point with band energies (6 atoms, 75 k-points, bands at 3 k-points): 8 s on 16 vCPUs (AMD EPYC).", "r²SCAN+rVV10 single point with independent-particle optics (6 atoms, 150 k-points, 75-point k-mesh for the optics, 58 bands, k·p interpolation between the k-points): 54 s on 4 vCPUs (Intel Xeon).", "r²SCAN+rVV10 single point with independent-particle optics (6 atoms, 150 k-points, 1 k-point for the optics, 25 empty bands): 15 s on 4 vCPUs (Intel Xeon).", "Together these used 6.7 vCPU-minutes."]}}